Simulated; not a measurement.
{"formula": "Fe3(AsO4)2(O2)4", "space_group": "P-1", "property": "altermagnetism and spin splitting", "method": {"name": "r²SCAN+U (U = 2.5 eV on Fe)", "program": "dft", "known_error": "Its classing of a given order agreed with a second analysis for all 137 antiferromagnets in our tests, so it is as sure as the calculated order and structure."}, "notes": ["The remaining notes are on the crystal's structure and ground state.", "A non-collinear magnetic order, of which none was calculated, may be lower.", "In our tests on oxides, the gap in r²SCAN with a U missed measured ones by 0.5 eV on average, and was about as often too wide as too narrow.", "r²SCAN+U can choose the wrong magnetic order, or give one to a crystal that really has none."], "caution": "The crystal's structure or ground state is in some doubt; see the notes after the results.", "values": {"is_altermagnet": false, "largest_spin_moment_within_a_sphere_μB": 3.84}, "structure": {"cell": {"a": 4.716, "b": 7.213, "c": 7.915, "alpha": 99.16, "beta": 93.34, "gamma": 102.89}, "sites": [["Fe", "1a", 0, 0, 0], ["Fe", "2i", 0.0314, 0.6545, 0.3898], ["As", "2i", 0.4514, 0.3097, 0.3147], ["O", "2i", 0.0222, 0.0841, 0.661], ["O", "2i", 0.082, 0.7128, 0.0294], ["O", "2i", 0.1484, 0.3831, 0.3873], ["O", "2i", 0.1898, 0.0887, 0.7962], ["O", "2i", 0.2298, 0.6982, 0.1595], ["O", "2i", 0.3257, 0.4964, 0.7403], ["O", "2i", 0.3478, 0.138, 0.1397], ["O", "2i", 0.3997, 0.7754, 0.5243]], "relaxed_in": "r²SCAN+U (U = 2.5 eV on Fe)", "starting_structure": "a calculated one from the Alexandria database"}, "ground_state": {"method": "r²SCAN+U", "program": "dft", "energy_above_hull_meV_per_atom": 151, "magnetic_order": "antiferromagnetic", "kind_of_order_is_decided_in_this_method": null}, "notes_on_the_results": {"notes": ["In the calculated order, spins are opposed in all of the Fe2–Fe2 pairs at 3.02 Å and in all of the Fe1–Fe2 pairs at 4.28 Å. An element's sites are numbered as they come in the structure. The real crystal's pattern can be another.", "It isn't an altermagnet, since a translation takes one spin's atoms to the other's, which makes the two spins' bands the same at every k-point. None of the orders that were searched is one.", "The remaining notes are on the crystal's structure and ground state.", "The crystal's relaxation began in space group C2/m with 21 atoms in the primitive cell, and didn't keep that symmetry.", "Another structure of this formula, one from the Materials Project in space group P1, lies 9 meV per atom below the crystal.", "The crystal holds O₂ or O₃ units that are hardly reduced. They gain from oxygen's fitted energy without having reacted, so it looks more stable than it is.", "Against the structure on which the magnetic orders were first compared, the lowest one's relaxation strains the crystal by up to 3.2% and shifts atoms by up to 0.12 Å."]}}